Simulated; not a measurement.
{"formula": "Cs2RbCu2Br6", "space_group": "P-1", "property": "orbital make-up of the electronic states", "method": {"name": "r²SCAN+U+rVV10 (U = 3 eV on Cu), with Löwdin's projections of the states", "program": "our DFT code", "known_error": "In our tests on eleven compounds of Cr to Ni, VASP's U, which acts on other orbitals than our DFT code's, gave the d states 1 to 9 points more of the valence edge, in one made the lowest empty state another band's, and moved the d states' centre up by up to 0.4 eV and the anion's p down by up to 0.6 in the five where those were compared, while another choice of orbitals often changes a share by 10 to 60% of itself."}, "notes": ["Our DFT code projects the states on free atoms' orbitals, made orthogonal by Löwdin's method, and our own script averages over energy, so counts and shares are approximate.", "A shell's centre is the mean energy of the middle 80% of its filled states, over all its element's atoms, and its marks are the means around their 10% and 90% points. Its count includes its share of the bonds, so a formally empty shell has one too.", "Energies are from the valence-band top, and states are counted down to −12 eV, or −17 for Cs 5p, Rb 4p and Br 4p. A shell may have gaps between its marks, so its centre is a mean and needn't be a level. Weight in a distant band can pull a mark far out, and the centre too.", "The U lowers the filled states of the shell that it acts on and raises the empty ones, so these figures depend on its size.", "The shares of the highest filled and the lowest empty state are means over any states that are degenerate with them. Those within 0.3 eV can differ, since a flatter band nearby can outweigh that state.", "The rest of the states lies in shells that aren't named, such as most elements' outer s, or in no orbital, as between the atoms. Most metals' empty p shells aren't projected on, so their neighbours' counts and shares take in part of that weight.", "The empty d shell of Cs isn't projected on, so the other atoms' shares take in part of that weight.", "These states are calculated without spin–orbit coupling, which would split Br 4p, Cs 5p and Rb 4p.", "The remaining notes are on the crystal's structure and ground state.", "r²SCAN+U+rVV10 can choose the wrong magnetic order, or give one to a crystal that really has none."], "caution": "The crystal's structure or ground state is in some doubt; see the notes after the results.", "values": {"filled_shells": {"Cs 5p": {"electrons_per_atom": 6.0, "centre_eV": -7.36, "lower_mark_eV": -7.4, "upper_mark_eV": -7.3}, "Rb 4p": {"electrons_per_atom": 6.0, "centre_eV": -10.04, "lower_mark_eV": -10.1, "upper_mark_eV": -10.0}, "Cu 3d": {"electrons_per_atom": 9.7, "centre_eV": -2.45, "lower_mark_eV": -3.7, "upper_mark_eV": -0.7}, "Br 4p": {"electrons_per_atom": 5.6, "centre_eV": -1.93, "lower_mark_eV": -3.7, "upper_mark_eV": -0.6}}, "shares_within_0.3_eV_of_the_valence_band_top_percent": {"Br 4p": 51, "Cu 3d": 47, "the rest": 2}, "shares_within_0.3_eV_of_the_conduction_band_bottom_percent": {"Br 4p": 50, "Cu 3d": 48, "the rest": 3}, "shares_of_the_highest_filled_state_percent": {"Br 4p": 52, "Cu 3d": 46, "the rest": 2}, "shares_of_the_lowest_empty_state_percent": {"Cu 3d": 50, "Br 4p": 46, "the rest": 5}}, "structure": {"cell": {"a": 7.083, "b": 7.271, "c": 8.853, "alpha": 104.23, "beta": 100.71, "gamma": 110.25}, "sites": [["Cs", "2i", 0.4334, 0.6823, 0.2957], ["Rb", "1a", 0, 0, 0], ["Cu", "2i", 0.1663, 0.562, 0.6626], ["Br", "2i", 0.0442, 0.2592, 0.4131], ["Br", "2i", 0.15, 0.3993, 0.8662], ["Br", "2i", 0.4792, 0.1757, 0.2605]], "relaxed_in": "r²SCAN+U+rVV10 (U = 3 eV on Cu)", "starting_structure": "a calculated one from the Alexandria database"}, "ground_state": {"method": "r²SCAN+U+rVV10", "program": "our DFT code", "energy_above_hull_meV_per_atom": 48, "magnetic_order": "antiferromagnetic"}, "notes_on_the_results": {"notes": ["The highest energy at which Cs 5p holds most of the states is −7.24 eV, and the next band begins 2.75 eV above that. The highest energy at which Rb 4p holds most of the states is −9.99 eV, and the next band begins 2.45 eV above that.", "The remaining notes are on the crystal's structure and ground state.", "The crystal's relaxation began in space group C2/m with 11 atoms in the primitive cell, and didn't keep that symmetry.", "The electrons with a U may settle in several states, and this is the lowest that a search found in this cell.", "Where a spin is spread over several atoms, as here, the gap in r²SCAN+U+rVV10 was mostly from a tenth to nearly all of HSE06's in our tests."]}, "run_times": {"this_property": ["Our DFT code, r²SCAN+U+rVV10 single point with density of states (22 atoms, 60 k-points, 280-point k-mesh for the density of states, spin-polarised): 5.5 min on 16 vCPUs (Intel Xeon)."]}}